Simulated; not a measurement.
{"formula": "Ag3Te2Cl2", "space_group": "C2/m", "property": "Bader charges", "method": {"name": "r²SCAN+rVV10, with Bader's analysis of the density", "program": "our DFT code", "known_error": "In our tests on over 100 crystals, our DFT code's and VASP's mean charges of an element differed by 0.01 e in the median, and by about 0.3 e at most, in perchlorates, where our DFT code's match a calculation with all the electrons."}, "notes": ["Sites are numbered by element in the order of the structure's list, and are given only where an element's atoms differ by 0.05 e or more.", "A Bader charge is not an oxidation state: in a salt it's usually smaller, and in an alloy it also counts how the atoms share the space.", "Our own script averages the atoms' charges, and gives any maximum of the density on a bond between two like atoms of a non-metal or metalloid to those atoms.", "Electrons between the atoms, as in an electride, count as an atom's unless the density has a maximum there.", "The values leave out spin–orbit coupling."], "values": {"mean_charges_e": {"Ag": 0.43, "Te": -0.03, "Cl": -0.62}, "charges_of_unlike_sites_e": {"Ag1": 0.48, "Ag2": 0.41}, "mean_basin_volumes_Å3": {"Ag": 20.0, "Te": 32.3, "Cl": 24.2}}, "structure": {"cell": {"a": 14.812, "b": 4.011, "c": 7.046, "beta": 124.33}, "sites": [["Ag", "2a", 0, 0, 0], ["Ag", "4i", 0.2942, 0, 0.3137], ["Te", "4i", 0.0856, 0, 0.7242], ["Cl", "4i", 0.3484, 0, 0.7466]], "relaxed_in": "r²SCAN+rVV10", "starting_structure": "a calculated one from the Alexandria database"}, "ground_state": {"method": "r²SCAN+rVV10", "program": "our DFT code", "energy_above_hull_meV_per_atom": 36, "magnetic_order": "none"}, "run_times": {"this_property": ["Our DFT code, r²SCAN+rVV10 single point with Bader charges (7 atoms, 560 k-points): 18 s on 16 vCPUs (Intel Xeon)."]}}